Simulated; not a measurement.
{"formula": "Sc4RhAgAu2", "space_group": "R-3m", "property": "Bader charges", "method": {"name": "r²SCAN, with Bader's analysis of the density", "program": "our DFT code", "known_error": "In our tests on over 100 crystals, our DFT code's and VASP's mean charges of an element differed by 0.01 e in the median, and by about 0.3 e at most, in perchlorates, where our DFT code's match a calculation with all the electrons."}, "notes": ["A Bader charge is not an oxidation state: in a salt it's usually smaller, and in an alloy it also counts how the atoms share the space.", "Our own script averages the atoms' charges, and gives any maximum of the density on a bond between two like atoms of a non-metal or metalloid to those atoms.", "Electrons between the atoms, as in an electride, count as an atom's unless the density has a maximum there.", "The values leave out spin–orbit coupling."], "structure": {"cell": {"a": 4.739, "c": 23.184}, "sites": [["Sc", "6c", 0, 0, 0.1196], ["Sc", "6c", 0, 0, 0.3705], ["Rh", "3a", 0, 0, 0], ["Ag", "3b", 0, 0, 0.5], ["Au", "6c", 0, 0, 0.2462]], "relaxed_in": "r²SCAN", "starting_structure": "a calculated one from the Alexandria database"}, "values": {"mean_charges_e": {"Sc": 1.61, "Rh": -1.79, "Ag": -1.05, "Au": -1.8}, "mean_basin_volumes_Å3": {"Sc": 11.0, "Rh": 26.1, "Ag": 23.9, "Au": 28.1}}, "ground_state": {"method": "r²SCAN", "program": "our DFT code", "energy_above_hull_meV_per_atom": 32, "magnetic_order": "none"}, "run_times": {"this_property": ["Our DFT code, r²SCAN single point with Bader charges (8 atoms, 784 k-points): 20 s on 4 vCPUs (AMD EPYC)."]}}